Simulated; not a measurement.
{"formula": "LaCoNiGe2", "space_group": "I-4m2", "property": "orbital make-up of the electronic states", "method": {"name": "r²SCAN, with Löwdin's projections of the states", "program": "our DFT code", "known_error": "In our tests on 61 crystals, our DFT code and VASP agreed within 0.05 eV on a centre and 1 point on a share nine times in ten, but another choice of orbitals often changes a share by 10 to 60% of itself, and typically moves a centre by 0.1 eV, or by 0.3 for an early metal's d and 0.7 for a metal's p."}, "notes": ["Our DFT code projects the states on free atoms' orbitals, made orthogonal by Löwdin's method, and our own script averages over energy, so counts and shares are approximate.", "A shell's centre is the mean energy of the middle 80% of its filled states, over all its element's atoms, and its marks are the means around their 10% and 90% points. Its count includes its share of the bonds, so a formally empty shell has one too.", "Energies are from the Fermi level, and states are counted down to −12 eV, or −17 for La 5d, Ge 4s and Ge 4p. A shell may have gaps between its marks, so its centre is a mean and needn't be a level. Weight in a distant band can pull a mark far out, and the centre too.", "Densities of states are of both spins, and are converged to about 5%, except beside narrow peaks and in dips. Those at the Fermi level are averaged over about 0.1 eV, so beside a steep edge they take in its tail.", "The rest of the states lies in shells that aren't named, such as most elements' outer s, or in no orbital, as between the atoms. Most metals' empty p shells aren't projected on, so their neighbours' counts and shares take in part of that weight.", "The d shell of La is wide enough to take in part of the neighbours' states, so its weight in the filled states and at the Fermi level can be too high.", "The f shell of La is empty in the free atom, so its count is mixed in from other states, and its weight in the filled states and at the Fermi level depends much on the projection.", "The remaining notes are on the crystal's structure and ground state.", "r²SCAN puts the magnetic metals Cr, Fe and Co too low in energy beside many of their compounds, so one that has been made can seem unstable, most of all where that element is among its competing phases.", "r²SCAN can give a metal moments that are too large, or that the real one lacks, and can choose the wrong order."], "structure": {"cell": {"a": 4.168, "c": 10.008}, "sites": [["La", "2a", 0, 0, 0], ["Co", "2c", 0, 0.5, 0.25], ["Ni", "2d", 0, 0.5, 0.75], ["Ge", "4e", 0, 0, 0.3645]], "relaxed_in": "r²SCAN", "starting_structure": "a calculated one from the Alexandria database"}, "values": {"filled_shells": {"La 5d": {"electrons_per_atom": 2.3, "centre_eV": -2.66, "lower_mark_eV": -8.4, "upper_mark_eV": -0.3}, "La 4f": {"electrons_per_atom": 0.2, "centre_eV": -1.91, "lower_mark_eV": -5.4, "upper_mark_eV": -0.3}, "Co 3d": {"electrons_per_atom": 7.8, "centre_eV": -2.13, "lower_mark_eV": -3.7, "upper_mark_eV": -0.7}, "Ni 3d": {"electrons_per_atom": 8.9, "centre_eV": -2.05, "lower_mark_eV": -3.4, "upper_mark_eV": -1.0}, "Ge 4s": {"electrons_per_atom": 1.4, "centre_eV": -9.02, "lower_mark_eV": -10.3, "upper_mark_eV": -5.1}, "Ge 4p": {"electrons_per_atom": 3.1, "centre_eV": -3.17, "lower_mark_eV": -6.2, "upper_mark_eV": -0.8}}, "states_at_the_fermi_level_per_eV_per_atom": 0.44, "mean_states_per_eV_per_atom_in_ranges_from_the_fermi_level": {"−1.5 to 0 eV": 0.97, "−0.3 to 0 eV": 0.52, "0 to 0.3 eV": 0.41, "0 to 1.5 eV": 0.46}, "shares_at_the_fermi_level_percent": {"Co 3d": 25, "La 5d": 24, "Ge 4p": 21, "Ni 3d": 17, "La 4f": 3, "Ge 4s": 3, "the rest": 7}, "states_at_the_fermi_level_per_eV_per_atom_of_its_element": {"La 5d": 0.54, "La 4f": 0.075, "Co 3d": 0.55, "Ni 3d": 0.37, "Ge 4s": 0.032, "Ge 4p": 0.23}}, "ground_state": {"method": "r²SCAN", "program": "our DFT code", "energy_above_hull_meV_per_atom": 6, "magnetic_order": "ferromagnetic"}, "notes_on_the_results": {"notes": ["Within 1.5 eV of the Fermi level the density of states, per eV and atom and averaged over about 0.1 eV, is highest (1.44) at −1.40 eV. Within 1.5 eV of the Fermi level it is lowest (0.30) at +1.10 eV."]}, "run_times": {"this_property": ["Our DFT code, r²SCAN single point with density of states (5 atoms, 9×9×9 k-mesh, 17×17×17 k-mesh for the density of states, spin-polarised): 47 s on 16 vCPUs (AMD EPYC)."]}}